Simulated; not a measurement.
{"fragment": "Hf(N(CH3)2)3N", "formula": "HfC6H18N4", "face": "HfN(100)", "about": "Part of a network of reactions for the thermal atomic layer deposition of HfN on itself. The slab was cut from the crystal at rev-vdW-DF2's lattice (a = 4.529 Å), and is 6.9 Å thick, with its lowest 50% of atoms held and Hf and N outermost. In rev-vdW-DF2 it had the lowest surface energy of 6 endings with the film's own formula, of 6 low-index faces that aren't polar, each in its smallest cell. In rev-vdW-DF2's tests of this slab with Cl, CO and an adatom, a finer k-mesh than the energies' moved an energy of adsorption by up to 0.02 eV (1.1%), a wider cell (where the site was the same) by 0.01 eV (0.6%), and more held layers by 0.07 eV (3.0%), where the percentages are of those energies' mean size. Its low work function can bring the program's warning of density in the vacuum, but 7.5 Å more vacuum moved the energies of NH₃, NH₂ and Br by at most 0.001 eV (0.1% of their binding). Vibrations are taken on a rigid slab, so by the reduced mass the stretch of a bond to one of its N, other than H's, can be a quarter or more too low.", "method": "Plane-wave PAW DFT. rev-vdW-DF2 made the structures and vibrations, from starts that learned potentials proposed, and r²SCAN+rVV10, optB88-vdW and RPBE are single points on those structures. optB88-vdW is close kin to rev-vdW-DF2, so their agreement shows little, and RPBE has no dispersion, so it binds large fragments too weakly. A star marks what is adsorbed. Each fragment is alone in its cell on a clean face, where a film that grows is crowded and rough. Energies are electronic, with no zero-point energy unless they say so. The slab is Hf60N60, with its lowest 60 atoms held, in a cell of 1.54 nm² by 27.5 Å, with a dipole correction. Its k-mesh is 2×2 shifted for structures and 3×3 shifted for energies, which are extrapolated from a Gaussian smearing of 0.2 eV. Each energy had a search for lower electronic states. rev-vdW-DF2's also tested for a magnet, and the other methods have spin only where it found one. Free molecules and solids were relaxed in rev-vdW-DF2 too, in cells and meshes of their own, and each method has one cutoff for them and the slab. Atoms count as bonded within 1.22 times the sum of their covalent radii plus 0.1 Å, and hollows of different stacking aren't told apart. Wavenumbers are with the slab held still, so by the reduced mass the stretch of a bond to one of its atoms is too low, by up to about half where that atom is much the lighter.", "search": "The learned potential PET-MAD relaxed 112 starts, which were made by docking it at random sites. It then tried 96 changes to the lowest. Another learned potential relaxed 144 more starts. DFT relaxed 4 of the proposed structures.", "known_errors": ["Against 9 binding energies of H, O and small molecules on Ru, Rh and Ir, derived from measurements, the mean absolute error was 0.33 eV (29% of the mean size) in rev-vdW-DF2, 0.49 (43%) in r²SCAN+rVV10, 0.33 (29%) in optB88-vdW and 0.29 (25%) in RPBE. In rev-vdW-DF2, all of them were too strong. RPBE's error is mostly that of NH₃ and two alkanes, which it binds too weakly or not at all. In rev-vdW-DF2, 7 differences between them of over 0.2 eV (0.61 on average) were 25% off, and 100% had the right sign. So rev-vdW-DF2 missed our pass mark (0.2 eV and 25%, with differences under 50% off and 85% right in sign). Trends between faces are barely tested. No measured case had a halogen, a precursor or a large ligand, or was on Mo or a compound.", "In all 26 whole reactions that were checked against tabulated enthalpies (of metal halides, carbonyls and RuO₄), all four methods put the way from the gaseous precursor to the film too far uphill, by a mean 1.6 to 1.9 eV a molecule (47% to 57% of the mean size). Their spread doesn't show this error, and how it's shared among the steps is unknown.", "A random 75 early fragments were searched again, about three times as hard and from another seed. In rev-vdW-DF2 that found a state over 0.1 eV lower (3% of a mean formation energy) in 6 of them, by at most 0.8 eV. The larger ones among them had had about 50 to 65 starts on PET-MAD, where later ones have 112."], "first_starts_that_became_something_else_on_PET-MAD": {"Hf(CH3N(CH3)N)(N(CH3)2)2*": 2, "Hf(N(CH3)2)2N* + N(CH3)2*": 1}, "formation_energy_eV": {"reaction": "Hf(solid) + 6 CH4(g) + 4 NH3(g) → Hf(N(CH3)2)3N* + 9 H2(g)", "rev-vdW-DF2": 0.33, "r²SCAN+rVV10": 0.24, "optB88-vdW": -0.38, "RPBE": 3.92, "range": "4.30 eV, 353% of their mean size (0.71 eV without RPBE)", "signs": "differ"}, "in_rev-vdW-DF2": {"bonded": "Hf to 4 Hf and 1 N; N to 1 Hf (×3)", "bonds_to_the_slab_Å": {"Hf1–N(s)": [2.44], "Hf1–Hf(s)": [3.09, 3.38, 3.38, 3.64], "N15–Hf(s)": [2.25], "N24–Hf(s)": [2.25], "N29–Hf(s)": [1.98]}, "own_bonds_Å": {"Hf1–N6": 2.07, "C2–N6": 1.45, "N6–C7": 1.45, "Hf1–N15": 2.32, "C11–N15": 1.48, "N15–C16": 1.47, "Hf1–N24": 2.32, "C20–N24": 1.47, "N24–C25": 1.48, "Hf1–N29": 1.9}, "bader_charge_e": -1.31, "bader_charges_e": {"Hf1": 2.11, "C2": 0.35, "N6": -1.16, "C7": 0.34, "C11": 0.28, "N15": -1.21, "C16": 0.31, "C20": 0.31, "N24": -1.21, "C25": 0.28, "N29": -1.42}, "work_function_eV": {"clean": 2.87, "with_it": 3.2}, "d_band_centre_of_the_bonded_atoms_when_clean_eV": 1.44, "largest_move_of_a_slab_atom_Å": 0.36, "wavenumbers_cm-1": "49 55 68 81 89 90 97 112 154 161 169 180 186 211 232 242 245 252 256 267 268 270 276 296 300 318 400 431 485 485 504 605 740 898 901 950 1026 1026 1047 1063 1063 1066 1093 1094 1111 1111 1118 1144 1199 1199 1230 1365 1366 1387 1392 1393 1403 1408 1411 1415 1425 1425 1431 1433 1436 1444 1445 1446 1461 2734 2736 2797 2799 2824 2834 2845 2856 2901 2903 2906 2906 2927 2979 2979 3007 3012 3013", "poses_and_their_eV_above_it_on_the_structures_mesh": [["Hf to 4 Hf and 1 N; N to 1 Hf (×3)", 0.0], ["Hf to 4 Hf and 1 N; N to 1 Hf (×4)", 0.38], ["Hf to 3 Hf and 1 N; N to 1 Hf (×3)", 0.51], ["Hf to 4 Hf and 1 N; N to 1 Hf (×2); N to 2 Hf", 0.57]], "structure_Å": "Hf1 0.00 0.00 2.48; C2 0.42 0.70 5.54; H3 0.93 1.54 5.06; H4 1.15 0.18 6.20; H5 -0.37 1.10 6.21; N6 -0.12 -0.20 4.54; C7 -0.80 -1.33 5.16; H8 -1.21 -2.01 4.39; H9 -1.64 -1.01 5.80; H10 -0.12 -1.93 5.80; C11 -2.15 2.24 2.90; H12 -3.13 2.74 2.72; H13 -1.33 2.86 2.51; H14 -2.02 2.16 4.00; N15 -2.12 0.91 2.26; C16 -3.18 0.10 2.88; H17 -3.13 -0.94 2.55; H18 -3.11 0.13 3.99; H19 -4.20 0.49 2.62; C20 1.59 -2.76 2.88; H21 2.41 -3.47 2.62; H22 0.64 -3.21 2.55; H23 1.58 -2.68 3.99; N24 1.80 -1.45 2.26; C25 2.99 -0.84 2.90; H26 3.89 -1.46 2.72; H27 3.14 0.18 2.52; H28 2.86 -0.77 4.00; N29 0.96 1.61 2.18; Hf(s) -2.10 0.97 0.01; Hf(s) 1.08 1.80 0.21; Hf(s) -1.32 -2.19 -0.10; Hf(s) 1.84 -1.39 0.01; N(s) -0.12 -0.20 0.06"}, "run_times": ["a search for a fragment's poses with the learned potential PET-MAD (149 atoms): 860 s on 16 vCPUs (Intel Xeon).", "relaxations with a learned potential, and not DFT (149 atoms): 29 s on one shared H100.", "rev-vdW-DF2 relaxation of a slab, 5 runs (120 to 149 atoms): 125 to 1,383 s each on 16 vCPUs (AMD EPYC, Intel Xeon).", "a run of the DFT code that needed more memory, 2 runs (120 to 149 atoms): 345 to 350 s each on 16 vCPUs (AMD EPYC).", "rev-vdW-DF2 single point on a slab, with a search for lower electronic states, 2 runs (120 to 149 atoms): 1,102 to 1,239 s each on 32 vCPUs (Intel Xeon).", "r²SCAN+rVV10 single point on a slab, with a search for lower electronic states, 2 runs (120 to 149 atoms): 768 to 994 s each on 16 vCPUs (AMD EPYC, Intel Xeon).", "optB88-vdW single point on a slab, with a search for lower electronic states, 2 runs (120 to 149 atoms): 323 to 480 s each on 16 vCPUs (Intel Xeon).", "RPBE single point on a slab, with a search for lower electronic states, 2 runs (120 to 149 atoms): 226 to 297 s each on 16 vCPUs (Intel Xeon).", "rev-vdW-DF2 single point on a slab, with a search for lower electronic states (120 atoms): 122 s on 16 vCPUs (AMD EPYC).", "rev-vdW-DF2 force constants of an adsorbate by finite differences in the DFT code, 5 runs (149 atoms): 1,837 to 4,718 s each on 16 vCPUs (AMD EPYC, Intel Xeon)."]}